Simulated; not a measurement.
{"formula": "Na6InSn2", "space_group": "R-3m", "property": "Mössbauer parameters", "of": {"nucleus": "119Sn"}, "method": {"name": "r²SCAN", "program": "dft", "known_error": "In our tests its isomer shifts missed 27 measured ones by 0.12 mm/s on average, and its splittings were typically a quarter off, and too large for tin(II)."}, "notes": ["The parameters are for atoms at rest. Velocities are for the γ ray of 23.87 keV. The splitting has the sign of eQVzz, for the excited level's tabulated quadrupole moment Q of −132 mb (Stone, IAEA, INDC(NDS)-0833, 2021).", "The isomer shift is against CaSnO₃ or SnO₂, from the density at the nucleus by a straight line that is fitted to the measured shifts of 27 sites. How well it ranks similar crystals hasn't been tested.", "Spin–orbit coupling is left out, which can move the gradients at and beside In and Sn. In our tests it moved some heavy elements' by next to nothing, and Bi's in Bi₂Se₃ by over half."], "values": {"sites": {"Sn": {"isomer_shift_mm_per_s": 2.08, "quadrupole_splitting_mm_per_s": -1.15, "Vzz_1e21_V_per_m2": 13.9, "asymmetry": 0, "Vzz_axis": "along c (towards a neighbouring In)"}}}, "structure": {"cell": {"a": 5.49, "c": 30.697}, "sites": [["Na", "6c", 0, 0, 0.1935], ["Na", "6c", 0, 0, 0.2964], ["Na", "6c", 0, 0, 0.418], ["In", "3a", 0, 0, 0], ["Sn", "6c", 0, 0, 0.0907]], "relaxed_in": "r²SCAN", "starting_structure": "a calculated one from the Alexandria database"}, "ground_state": {"method": "r²SCAN", "program": "dft", "energy_above_hull_meV_per_atom": 19, "magnetic_order": "none"}, "notes_on_the_results": {"notes": ["By Löwdin's projections, Sn's valence shell holds 1.58 s and 3.64 p electrons, of which the p orbital along the axis of Vzz holds 0.99 electrons, and the two across it 1.32 each on average. These counts move charge from anions to cations, so they compare only between sites with like neighbours, and to about 0.03 electron. In our tests such counts followed large changes of a gradient, but not always those of about 10%. In a few test crystals an s electron was worth about +3.6 mm/s of shift, and a p electron −0.4."]}, "run_times": {"this_property": ["r²SCAN single point with electric field gradients, 2 runs (9 atoms): 8 s (864 k-points) and 21 s (1,728 k-points) on 16 vCPUs (Intel Xeon).", "r²SCAN single point (9 atoms, 392 k-points): 32 s on 4 vCPUs (Intel Xeon).", "Together these used 9.9 vCPU-minutes."]}}